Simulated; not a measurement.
{"kind": "the pinning of a ferroelectric domain wall by a point defect", "material": "HfO₂", "phase": "the polar orthorhombic phase (Pca2₁), with its long axis a, its polar and spacer layers of oxygen stacked along b, and its polar axis c. Its non-polar parent is taken as the cubic fluorite", "condition": "on its own relaxed lattice", "wall": "head-to-tail 90° wall on (011), a twin that exchanges b and c, by the operation (a,c,b)", "domains": "B is A under the operation (a,c,b) about a cation's site of the cubic fluorite. The tetragonal pattern is the oxygen columns' alternating shift along a.", "route": "As the wall moves, each oxygen stays within its own tetrahedron of cations.", "defect": "Zr in place of Hf, neutral", "site": "at (0.5, 0.5, 0) of the non-polar parent's cell", "method": "Plane-wave PAW DFT at 0 K, with no applied field and no zero-point energy, in our DFT code, whose builds are named with the runs below. The main method is r²SCAN+rVV10, on whose forces the structures were relaxed. The periodic cell has 264 sites and two walls, and is 39 Å long. Its vectors are held at the clean cell's, midway through a step. The defect repeats every 8.8 Å along the wall, one to 74 Å², and every energy is for that area. One wall was put at 4 places, 3.6 Å apart. At each, the defect began on its own site, wherever the switching had carried that, and its diffusion wasn't searched. Deep in a domain the defect lies 11.3 Å or more from either wall. Each time DFT relaxed it, the learned potential PET-MAD then relaxed 11 shaken copies, and DFT tried the lowest other forms that it found, and those from the wall's other places, if any. PET-MAD also relaxed up to 12 starts each time with one nearby oxygen moved by about 1 Å. DFT tried up to three low forms from those, and any like forms from the other places, short of a hop, which lowered none of the structures. A wall's stated distance leaves out any slide or lean of under a fifth of a step. At its lowest place, the host's moves and any empty site count from a clean cell whose wall lies only about there, which can shift them by 0.1 Å or more. A climbing elastic band joins each place to the next. It began on the clean wall's path, and on another too where PET-MAD found a lower one from other orders of the moving rows. The values in r²SCAN, PBEsol, LDA and HSE06 are single points on the main method's structures, stretched to each one's own lattice, which tend to agree better than separate relaxations would. Our DFT code's energies are on a shifted 2×2×1 k-mesh, at a cutoff of 540 eV (510 in HSE06). Its search for lower electronic states was on for each of those points, which were closed shells, without spin.", "numerical_checks": "For 55 cases in AlN, GaN and ZnO, a cell of 1.5 or 2 times the area, with longer columns, changed 54 bindings by 0.012 eV on average (7% of their mean size, and 0.15 eV at most, though some under 0.04 eV rose by half or more), and one by 0.22 eV, or 46% (GaN's N vacancy with a charge of +3, which took another form in the wider cell). But the barrier through the defect, less the clean wall's, fell in 46 of the 47 that have one, on average by about 100% of its mean size, and in nine enough to change its sign. For three defects in PbTiO₃, at 2.25 times the area, those two changes were 27% and 87%. For six at HfO₂'s Pbca wall, at twice the area, they were 7% and 104%, and for a charged vacancy the second changed sign. At another of HfO₂'s (010) walls three bindings fell by 8 to 38%, most for a charged vacancy that had held the wall partway through a step. So barriers, and such bindings, hold only for the cell that is named. Other walls of fluorites, and the niobates, hadn't been compared so. In 16 cases VASP's bindings on the same structures differed by 4% on average. Three times as many shaken copies changed none of 15 defects in AlN, HfO₂ and PbTiO₃ by over 1 meV, but shakes can miss a lower form altogether. Only fluorites can have had such starts, and the method says if they did. ", "series": ["The head-to-tail 90° wall on (011), a twin that exchanges b and c, by the operation (a,c,b), moving so that each oxygen stays within its own tetrahedron of cations, in HfO₂, on its own relaxed lattice, with a defect at (0.5, 0.5, 0) of the non-polar parent's cell, in a supercell of 264 sites, changing the defect", "The head-to-tail 90° wall on (011), a twin that exchanges b and c, by the operation (a,c,b), moving so that each oxygen stays within its own tetrahedron of cations, with Zr in place of a cation, neutral, at (0.5, 0.5, 0) of the non-polar parent's cell, in a supercell of 264 sites, changing the crystal"], "lab_check": "No measured wall energy, barrier or binding energy was found for HfO₂ or ZrO₂, so these values are unchecked. Of the first twelve 180° walls calculated in Hf₀.₅Zr₀.₅O₂, the main method's lowest is the one that is locally Pbca, which is the one that has been imaged (PMC8814215). That is a weak test, since earlier calculations agree. A preprint's line scans find more La at two of HfO₂'s walls than in the domains (arXiv:2603.15041), and our mark, set beforehand, was that La paired with a vacancy binds by over 0.05 eV at more than half of the walls. It does so at four of the six that were calculated, one of them by only 0.07 eV, and the other two give no binding, since the vacancy hops. That too is weak, as it tests only a sign, and our rule for telling a hop was settled after those runs.", "frame": "The wall lies in the xy plane, with the domain A above it and B below, and a step moves it upwards, so that B grows. From the non-polar parent, A's cations are shifted against its anions towards +x, and B's towards −x, and at a 90° wall both towards +z as well. A row is a line of atoms along x.", "meanings": "The binding energy is how far the lowest of the wall's places lies below the defect deep in the domain that it prefers. It's about zero or negative for a defect that repels the wall. The highest climb is the largest rise from any place to a later one as the wall passes, where steps beyond those calculated are taken to have the clean barrier.", "binding_energy_eV": {"r²SCAN+rVV10": 0.055, "r²SCAN": 0.05, "PBEsol": 0.044, "LDA": 0.049, "HSE06": 0.039}, "energy_deep_in_B_less_that_deep_in_A_eV": {"r²SCAN+rVV10": -0.001, "r²SCAN": 0.0, "PBEsol": 0.0, "LDA": -0.001, "HSE06": 0.0}, "clean_wall's_barrier_eV": {"r²SCAN+rVV10": 0.069, "r²SCAN": 0.064, "PBEsol": 0.079, "LDA": 0.088, "HSE06": 0.06}, "barrier_of_the_step_through_the_defect_upwards_and_downwards_eV": {"r²SCAN+rVV10": [0.097, 0.045], "r²SCAN": [0.086, 0.04], "PBEsol": [0.098, 0.057], "LDA": [0.113, 0.066], "HSE06": [0.073, 0.039]}, "highest_climb_to_pass_the_defect_upwards_and_downwards_eV": {"r²SCAN+rVV10": [0.124, 0.124], "r²SCAN": [0.114, 0.114], "PBEsol": [0.122, 0.123], "LDA": [0.137, 0.138], "HSE06": [0.099, 0.099]}, "agreement": "The methods agree on the sign of the defect's binding energy to the wall, and span 29% of the largest value. Every method puts the barrier of the step through the defect, as the mean of its two directions, less the clean wall's within 0.02 of zero. The methods agree on the sign of the highest climb to pass the defect, in the harder direction, less the clean wall's barrier, and span 29% of the largest value.", "as_the_wall_passes": {"states": ["defect deep in A", "wall 4.2 Å below the defect", "top of band 1", "wall 0.6 Å below the defect", "top of band 2", "wall 2.9 Å above the defect", "top of band 3", "wall 6.5 Å above the defect", "defect deep in B"], "energies_eV": {"r²SCAN+rVV10": [0.0, -0.014, 0.03, -0.055, 0.042, -0.003, 0.067, -0.002, -0.001], "r²SCAN": [0.0, -0.012, 0.03, -0.05, 0.036, -0.003, 0.062, -0.001, 0.0], "PBEsol": [0.0, -0.01, 0.049, -0.044, 0.054, -0.003, 0.077, -0.001, 0.0], "LDA": [0.0, -0.012, 0.052, -0.05, 0.063, -0.003, 0.086, -0.002, -0.001], "HSE06": [0.0, -0.008, 0.036, -0.039, 0.035, -0.004, 0.059, 0.0, 0.0]}}, "in_r²SCAN+rVV10": {"clean_wall_energy_mJ_per_m2": 348, "single_domain": {"lattice_Å": {"a": 5.231, "b": 5.018, "c": 5.043}, "change_of_polarisation_as_the_wall_passes_by_Berry_phases_µC_per_cm2": 76.6}, "deep_in_A": {"Zr in place of Hf": {"distances_to_the_nearest_counter_ions_Å": [2.04, 2.12, 2.14, 2.15, 2.15, 2.24, 2.24, 3.24], "Bader_charge": 2.69}, "furthest_move_of_a_host_atom": "O, by 0.02 Å"}, "deep_in_B": {"Zr in place of Hf": {"distances_to_the_nearest_counter_ions_Å": [2.03, 2.13, 2.14, 2.15, 2.15, 2.24, 2.25, 3.24], "Bader_charge": 2.69}, "furthest_move_of_a_host_atom": "O, by 0.02 Å"}, "at_the_lowest_of_the_wall's_places": {"Zr in place of Hf": {"distances_to_the_nearest_counter_ions_Å": [2.02, 2.07, 2.1, 2.12, 2.17, 2.32, 2.73, 2.75], "Bader_charge": 2.68}, "furthest_move_of_a_host_atom": "O, by 0.02 Å"}}, "from_the_last_filled_level_to_the_first_empty_one_on_the_k-mesh_deep_in_A_deep_in_B_and_at_the_lowest_place_eV": {"r²SCAN+rVV10": [4.9, 4.9, 4.96], "HSE06": [6.03, 6.02, 6.09], "with_the_walls_and_no_defect": {"r²SCAN+rVV10": 4.98, "HSE06": 6.11}}, "structure_in_r²SCAN+rVV10": {"about": "The atoms within 3.9 Å of the defect at the lowest of the wall's places, in Å from it.", "atoms": ["Zr 0.000 0.000 0.000", "O -0.460 -0.851 1.774", "O -1.881 0.665 -0.555", "O 1.836 1.011 -0.086", "O 0.298 -0.900 -1.897", "O -0.089 1.744 1.286", "O 1.673 -1.596 0.143", "O -0.073 1.692 -2.138", "O -2.006 -1.885 -0.039", "Hf 1.857 2.318 1.772", "Hf 1.661 -2.553 -1.725", "O 1.738 0.589 3.018", "Hf 3.530 -0.254 0.107", "Hf 1.658 2.679 -1.717", "Hf -3.593 -0.253 0.109", "Hf -0.263 0.042 -3.609", "Hf -1.750 -2.552 1.923", "Hf -2.081 2.378 -1.821", "O -0.088 -3.493 1.275", "Hf 0.042 -0.277 3.715", "Hf -1.752 2.681 1.925", "Hf 1.857 -2.910 1.771"]}, "run_times": ["r²SCAN+rVV10 relaxation of the unit cell in our DFT code, with starts or steps proposed by the learned potential PET-MAD, and its Berry phases (12 atoms): 73 s on 8 vCPUs (AMD EPYC).", "r²SCAN+rVV10 relaxations and elastic bands of a clean wall in our DFT code, with starts or steps proposed by the learned potential PET-MAD (132 atoms): 3,622 s on 8 vCPUs (AMD EPYC).", "r²SCAN+rVV10 single points in our DFT code, with a search for lower electronic states (132 atoms): 1,053 s on 8 vCPUs (AMD EPYC).", "r²SCAN+rVV10 relaxations and elastic bands of the clean wall in the defect's cell, in our DFT code, with starts or steps proposed by the learned potential PET-MAD (264 atoms): 4,125 s on 32 vCPUs (AMD EPYC).", "r²SCAN+rVV10 relaxations of the defect with the wall at one place, in our DFT code, with starts or steps proposed by the learned potential PET-MAD, 6 runs (264 atoms): 319 to 1,083 s each on 16 vCPUs (AMD EPYC, Intel Xeon).", "r²SCAN+rVV10 relaxations in our DFT code, where the defect's forms at the wall's places differed, from each other's: 7 s on 16 vCPUs (AMD EPYC).", "a search by the learned potential PET-MAD for forms of the defect with one anion moved far, and r²SCAN+rVV10 relaxations in our DFT code of any low ones, 6 runs: 142 to 453 s each on 16 vCPUs (AMD EPYC 9755, Intel Xeon, Intel Xeon Platinum 8124M).", "r²SCAN+rVV10 elastic bands of one step of the wall, in our DFT code, with starts or steps proposed by the learned potential PET-MAD, 3 runs (264 atoms): 5,208 to 7,913 s each on 16 vCPUs (AMD EPYC 9755, Intel Xeon).", "r²SCAN+rVV10 single points in our DFT code, with a search for lower electronic states, 2 runs (264 atoms): 2,126 to 6,936 s each on 16 vCPUs (AMD EPYC, Intel Xeon).", "r²SCAN relaxation of the unit cell in our DFT code, with starts or steps proposed by the learned potential PET-MAD, and its Berry phases (12 atoms): 61 s on 8 vCPUs (AMD EPYC).", "r²SCAN single points in our DFT code, with a search for lower electronic states, 2 runs (264 atoms): 1,973 to 8,864 s each on 16 vCPUs (AMD EPYC, Intel Xeon).", "PBEsol relaxation of the unit cell in our DFT code, with starts or steps proposed by the learned potential PET-MAD, and its Berry phases (12 atoms): 63 s on 8 vCPUs (AMD EPYC).", "PBEsol single points in our DFT code, with a search for lower electronic states, 2 runs (264 atoms): 509 to 1,206 s each on 16 vCPUs (AMD EPYC).", "LDA relaxation of the unit cell in our DFT code, with starts or steps proposed by the learned potential PET-MAD, and its Berry phases (12 atoms): 55 s on 8 vCPUs (AMD EPYC).", "LDA single points in our DFT code, with a search for lower electronic states, 2 runs (264 atoms): 508 to 1,070 s each on 16 vCPUs (AMD EPYC).", "HSE06 relaxation of the unit cell in our DFT code, with starts or steps proposed by the learned potential PET-MAD (12 atoms): 63 s on 8 vCPUs (AMD EPYC).", "HSE06 single points in our DFT code, with a search for lower electronic states (264 atoms): 263 s on one H100.", "HSE06 single points in our DFT code, with a search for lower electronic states (264 atoms): 16,954 s on 60 vCPUs (Intel Xeon)."]}